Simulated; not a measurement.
{"property": "formation energy and charge levels of a defect in a 2D semiconductor or insulator", "host": "monolayer ZrS₂ (1T)", "formula": "ZrS2", "defect": "Sc on a site of Zr", "symbol": "Sc_Zr", "series": ["Atoms on a site of Zr, in monolayer ZrS₂, with what is put in changing", "Monolayers with Sc on the site of a cation, with the host changing"], "method": "Plane-wave PAW DFT in our DFT code, on a free-standing monolayer that repeats only in its plane, with no symmetry and no vibrations. r²SCAN+rVV10 made 69 rough relaxations in a cell of 36 sites at one k-point, from different sites, remade bonds, random moves and net spins, and from the lowest neutral shapes among 120 relaxations in a learned potential. The search had no starts from the learned potential PET-MAD. In 3,051 other cases its starts gave a neutral form over 0.1 eV (4% of a typical gap) below the other first starts' in 1.0%, and such a form of another defect in 2.4%. That test covered only neutral states. r²SCAN+rVV10 relaxed the lowest few at each charge in the main cell of 108 sites at Γ, and HSE06, which has no dispersion here, relaxed the lowest few of those, and each charge's shape at the next. r²SCAN+rVV10 also tried HSE06's lowest. rev-vdW-DF2 relaxed only r²SCAN+rVV10's lowest, or failing that HSE06's. Each of these three functionals has its own lattice, which is held. Forces were brought under 0.025 eV/Å. The charges from −2 to +2 were tried. The screened hybrid is a single point on HSE06's structure. It is r²SCAN with a share of exact exchange that follows the sheet's calculated screening, from 9% at short range to 100% at long range. Spin–orbit coupling is only in the values that name it, which are single points with any moment along the normal. Each listed charge's lowest state in the main cell was tested by our DFT code's search for lower electronic states. A charged cell is corrected to a lone defect by our own form of the dielectric-slab correction (after Komsa and others, Phys. Rev. X 4, 031044), with r²SCAN+rVV10's static polarisabilities and the far atoms' potentials.", "lab_check_and_known_error": "This kind missed its lab check for levels, sites and ionisation energies, and passed it for the type of doping. The levels were measured by tunnelling in Mo and W dichalcogenides on substrates, while these sheets are free, and are themselves uncertain by 0.1 to 0.35 eV. With spin–orbit shifts added, HSE06's one-electron levels missed 21 measured depths by 0.30 eV on average (14% of the gap, against a mark of 10%), mostly by being shallower, and ordered 87% of clearly different pairs rightly. Its charge transition levels missed 12 by 0.29 eV (15%), the screened hybrid's by 0.27 (14%), and both ordered only 55% rightly. HSE06 had the measured type of doping in 24 of 26 cases, and the site, shape or spin in 10 of 14, some of them measured on thicker crystals, and two hosts' ionisation energies missed by 3% on average. Before doubtful measurements were set aside those were 25 of 29, 10 of 15 and, for three hosts, 6%. No formation energy was checked against a measurement. In r²SCAN+rVV10, and mostly in Mo and W dichalcogenides, a cell about twice as large moved formation energies and levels by 0.02 eV on average (under 1% of the mean energy or gap), though a shallow carrier's can move by 0.2. In that functional VASP repeated 49 formation energies to 0.02 eV on average (0.7% of their mean size), and 99 levels to under 0.01 eV (0.3% of the gap). In 59 cases from across this kind, a search with three times the starts found an HSE06 state that was over 0.1 eV lower (4% of a typical gap) at 10 of 195 charges, by up to 0.85 eV, though at none in a Mo or W dichalcogenide.", "definitions": "A defect counts as named while its guests stay near their sites and no other atom leaves its own by most of a bond. Other defects of the same atoms, such as swaps, weren't searched in full. Charge transition levels are thermodynamic, between the lowest shapes and spins found at each charge, and include the weakly screened energy of charging a sheet in vacuum. Of the band gaps, only the screened hybrid's and G₀W₀'s have that energy too, so a level just beyond another method's edge (a negative depth) can be inside a free sheet's gap. The screened hybrid's depths can be a few tenths of an eV too large, as its gap is mostly wider than G₀W₀'s and lacks spin–orbit coupling. A substrate or a dielectric would narrow the gap, and make donors and acceptors shallower. A carrier spreads over the cell if its mean weight on the outer half of the atoms is over 60% of that on all. A charge that is only such a carrier isn't counted, and a method that doesn't hold a charge has no value for its levels. A defect that is positive at mid-gap acts as a donor, and one that is negative as an acceptor, while a neutral one may still be a deep trap. There two charges are given where a level lies within 0.1 eV, and a neutral defect's spread carrier counts as given up. The screening length is 2π times the in-plane polarisability. One-electron levels are Kohn–Sham eigenvalues above that method's valence band, aligned by the far atoms with no charge correction. They're among the ten bands on either side of the last filled one, less those that spread over the cell. Without spin or spin–orbit coupling each holds two electrons. HSE06's solid reservoirs have r²SCAN+rVV10's cells, which are scaled to its own minimum unless they hold layers, chains or molecules. In a limit that is rich in one of the host's elements, the monolayer sets the other's, and no further compound is considered. A method in which the monolayer is unstable against its elements has no such limits. Heights count from the bent sheet, and nearest atoms are in Å from the defect's middle, with z along the normal. Moments are Hirshfeld's. A small v is a vacancy.", "notes": ["At the charge -2, r²SCAN+rVV10 didn't hold a further electron at the defect."], "host_values": {"lattice_constants_Å": {"HSE06": [3.678], "r²SCAN+rVV10": [3.678], "rev-vdW-DF2": [3.664]}, "bonds_in_HSE06_Å": {"Zr–S": [2.56]}, "band_gap_eV": {"HSE06": 2.05, "screened hybrid": 2.86, "r²SCAN+rVV10": 1.54, "rev-vdW-DF2": 1.14, "r²SCAN+rVV10 with spin–orbit coupling": 1.49, "G₀W₀ from r²SCAN, on HSE06's structure": 2.77}, "valence_band_from_the_vacuum_eV": {"HSE06": -7.11, "screened hybrid": -7.51, "r²SCAN+rVV10": -6.8, "rev-vdW-DF2": -6.59, "r²SCAN+rVV10 with spin–orbit coupling": -6.76}, "static_screening_length_in_r²SCAN+rVV10_Å": 122.3, "carriers_trapped_by_the_perfect_sheet": {"about": "In the same cells and methods, the sheet with no defect was searched for a pair of holes or of electrons that traps itself, from joined atoms and broken bonds, and in HSE06 for a single carrier, from a few distortions. A positive depth means that they are lower trapped than in the band, and a negative one that the state is metastable. No barrier to trapping was calculated, and none of this was checked against a measurement.", "states": [{"carriers": "two holes", "structure_in_HSE06": "Of the host's atoms, these have drawn together: S–S from 3.68 to 2.08 Å. Of the host's atoms, these have drawn apart: S–Zr from 2.56 to 3.67 Å (×2). The sheet bends by 0.3 Å across the cell.", "transition": "(+2/0)", "above_the_valence_band_eV": {"HSE06": -0.04, "screened hybrid": 0.24, "r²SCAN+rVV10": -0.44}}]}, "formation_energy_eV_per_formula_unit": {"HSE06": -5.29, "r²SCAN+rVV10": -5.19, "rev-vdW-DF2": -4.7}}, "formation_energy_when_neutral_eV": {"caution": "Some of these results are doubtful; see the notes after them.", "from hcp Sc and hcp Zr": {"HSE06": 1.11, "r²SCAN+rVV10": 0.81, "rev-vdW-DF2": 0.55}, "on the two limits": "They are lower bounds, since a guest's own compounds with the host's elements may form first, which can raise them by several eV.", "Zr-rich, with Sc from hcp Sc": {"HSE06": 1.11, "r²SCAN+rVV10": 0.81, "rev-vdW-DF2": 0.55}, "S-rich, with Sc from hcp Sc": {"HSE06": -4.18, "r²SCAN+rVV10": -4.38, "rev-vdW-DF2": -4.15}, "notes_on_the_results": {"caution": ["A carrier spreads over the cell, so this value depends on the cell's size. In r²SCAN+rVV10 it moves by +0.20 eV from Γ to the zone's boundary."]}}, "charge_with_the_Fermi_level_at_mid_gap": {"HSE06": "-1", "screened hybrid": "-1", "r²SCAN+rVV10": "-1", "rev-vdW-DF2": "-1"}, "charges_stable_within_the_gap": {"HSE06": [1, -1], "screened hybrid": [1, -1]}, "charge_transition_levels": [{"transition": "(+2/+1)", "caution": "Some of these results are doubtful; see the notes after them.", "from_the_vacuum_eV": {"HSE06": -7.49, "screened hybrid": -7.52, "r²SCAN+rVV10": -7.45, "rev-vdW-DF2": -7.4, "r²SCAN+rVV10 with spin–orbit coupling": -7.45}, "above_the_valence_band_eV": {"HSE06": -0.38, "screened hybrid": -0.01, "r²SCAN+rVV10": -0.65, "rev-vdW-DF2": -0.81, "r²SCAN+rVV10 with spin–orbit coupling": -0.69}, "below_the_conduction_band_eV": {"HSE06": 2.44, "screened hybrid": 2.87, "r²SCAN+rVV10": 2.19, "rev-vdW-DF2": 1.95, "r²SCAN+rVV10 with spin–orbit coupling": 2.19}, "notes_on_the_results": {"caution": ["In HSE06 and the screened hybrid the perfect sheet's own level for trapped holes is deeper than this one or within 0.2 eV of it, so in this step the defect holds them little better, if at all. At the charge +2 the carrier is lower when spread over the cell in r²SCAN+rVV10, where a higher state that holds it is counted."]}}, {"transition": "(+1/0)", "caution": "Some of these results are doubtful; see the notes after them.", "from_the_vacuum_eV": {"HSE06": -6.61, "screened hybrid": -6.82, "r²SCAN+rVV10": -7.04, "rev-vdW-DF2": -7.11, "r²SCAN+rVV10 with spin–orbit coupling": -7.08}, "above_the_valence_band_eV": {"HSE06": 0.5, "screened hybrid": 0.68, "r²SCAN+rVV10": -0.24, "rev-vdW-DF2": -0.51, "r²SCAN+rVV10 with spin–orbit coupling": -0.33}, "below_the_conduction_band_eV": {"HSE06": 1.55, "screened hybrid": 2.17, "r²SCAN+rVV10": 1.78, "rev-vdW-DF2": 1.65, "r²SCAN+rVV10 with spin–orbit coupling": 1.82}, "notes_on_the_results": {"caution": ["A carrier spreads over the cell at one of the two charges, so this value depends on the cell's size. In r²SCAN+rVV10 it moves by +0.11 eV from Γ to the zone's boundary. In HSE06 the charge 0 is never the lowest (negative U)."]}}, {"transition": "(0/-1)", "caution": "Some of these results are doubtful; see the notes after them.", "from_the_vacuum_eV": {"HSE06": -6.88, "screened hybrid": -6.88, "r²SCAN+rVV10": -6.61, "rev-vdW-DF2": -6.4, "r²SCAN+rVV10 with spin–orbit coupling": -6.57}, "above_the_valence_band_eV": {"HSE06": 0.23, "screened hybrid": 0.62, "r²SCAN+rVV10": 0.19, "rev-vdW-DF2": 0.19, "r²SCAN+rVV10 with spin–orbit coupling": 0.19}, "below_the_conduction_band_eV": {"HSE06": 1.82, "screened hybrid": 2.23, "r²SCAN+rVV10": 1.34, "rev-vdW-DF2": 0.94, "r²SCAN+rVV10 with spin–orbit coupling": 1.3}, "notes_on_the_results": {"caution": ["A carrier spreads over the cell, so this is a shallow, band-like level whose depth is mostly set by the cell's size, above all in the screened hybrid. In r²SCAN+rVV10 it moves by -0.19 eV from Γ to the zone's boundary. In HSE06 the charge 0 is never the lowest (negative U)."]}}, {"transition": "(+1/-1)", "from_the_vacuum_eV": {"HSE06": -6.74, "screened hybrid": -6.85, "r²SCAN+rVV10": -6.82, "rev-vdW-DF2": -6.75, "r²SCAN+rVV10 with spin–orbit coupling": -6.83}, "above_the_valence_band_eV": {"HSE06": 0.37, "screened hybrid": 0.65, "r²SCAN+rVV10": -0.02, "rev-vdW-DF2": -0.16, "r²SCAN+rVV10 with spin–orbit coupling": -0.07}, "below_the_conduction_band_eV": {"HSE06": 1.69, "screened hybrid": 2.2, "r²SCAN+rVV10": 1.56, "rev-vdW-DF2": 1.3, "r²SCAN+rVV10 with spin–orbit coupling": 1.56}}], "agreement_of_the_methods": "HSE06, r²SCAN+rVV10 and rev-vdW-DF2 agree on the sign of the formation energy from the elements, and span 0.56 eV, or 50% of the largest. HSE06, screened hybrid, r²SCAN+rVV10 and rev-vdW-DF2 agree on its charge at mid-gap. From the vacuum, the 4 functionals' (+2/+1) levels span 0.12 eV, or 6% of HSE06's gap. From the vacuum, the 4 functionals' (+1/0) levels span 0.50 eV, or 24% of HSE06's gap. From the vacuum, the 4 functionals' (0/-1) levels span 0.48 eV, or 23% of HSE06's gap. From the vacuum, the 4 functionals' (+1/-1) levels span 0.11 eV, or 5% of HSE06's gap.", "states": [{"charge": 2, "method": "HSE06", "net_spin_μB": 1, "structure": "One S lies 0.65 Å beyond the sheet's outer plane of atoms, with 1 S at 2.02 Å and 1 Sc at 2.54 Å. One Sc lies 0.34 Å along the normal and 0.19 Å sideways from a site of Zr, with 6 S at 2.46, 2.49, 2.52, 2.54, 2.61 and 2.78 Å and 6 Zr at 3.58, 3.67 (×2), 3.82, 4.08 and 4.10 Å. A site of S is empty, and around it Zr–Zr is 4.23 Å, against 3.68 Å in the perfect sheet. Those two sites are 2.56 Å apart. The sheet bends by 0.3 Å across the cell.", "largest_moments_μB": ["S 0.52", "S 0.18", "S 0.10"], "Bader_charges_e": ["S -0.17", "Sc +1.87"], "one_electron_levels_in_the_gap_eV": {"HSE06": ["1.23: down, empty, 84% on S, 14% on Zr"], "r²SCAN+rVV10 with spin–orbit coupling": ["0.60: empty"]}, "charge_correction_eV": 1.78, "nearest_atoms": ["S 0.35 -0.35 1.82", "Sc -0.19 -0.98 -0.58", "S 1.71 -1.76 1.29", "S -1.96 -1.85 1.12", "S -0.17 -3.13 -1.76", "S -2.01 0.31 -1.70", "S 1.68 0.30 -1.70", "Zr -2.28 2.53 -0.55", "Zr 1.95 2.53 -0.55", "S -1.99 4.36 1.17", "S 1.67 4.36 1.16", "S -3.71 1.37 1.15", "Zr -2.01 -4.03 -0.21", "S 3.44 1.37 1.11", "Zr -3.84 -0.79 -0.26", "Zr 1.63 -4.17 -0.32", "S -0.16 3.41 -1.65", "Zr 3.62 -0.70 -0.39"]}, {"charge": 1, "method": "HSE06", "net_spin_μB": 0, "structure": "One Sc lies 0.30 Å along the normal from a site of Zr, with 6 S at 2.51 (×2), 2.57 (×2), 2.59 and 2.61 Å and 6 Zr at 3.65 (×2), 3.76 (×2) and 3.89 (×2) Å. Of the host's atoms, these have drawn together: S–S from 3.68 to 2.08 Å. Of the host's atoms, these have drawn apart: S–Zr from 2.56 to 3.68 Å and S–Zr from 2.56 to 3.69 Å. The sheet bends by 0.2 Å across the cell.", "Bader_charges_e": ["Sc +1.88"], "one_electron_levels_in_the_gap_eV": {"HSE06": [], "r²SCAN+rVV10 with spin–orbit coupling": []}, "charge_correction_eV": 0.44, "nearest_atoms": ["Sc 0.00 0.00 -0.51", "S 1.65 -0.25 1.45", "S 0.61 1.56 1.45", "S -1.78 -1.03 1.10", "S 0.06 -2.21 -1.70", "S -1.88 1.16 -1.70", "S 1.98 1.15 -1.71", "Zr -1.82 -3.15 -0.23", "Zr -3.64 0.00 -0.23", "Zr 3.75 0.13 -0.21", "Zr 1.98 3.18 -0.21", "Zr -2.07 3.29 -0.40", "Zr 1.82 -3.44 -0.40"], "next_states_found": [{"higher_by_eV": {"HSE06": 0.03}, "net_spin_μB": 0, "structure": "One Sc lies 0.12 Å sideways from a site of Zr, with 6 S at 2.55 (×3), 2.57, 2.60 and 2.73 Å and 6 Zr at 3.52, 3.59, 3.61, 3.68, 3.75 and 4.03 Å. Of the host's atoms, these have drawn together: S–S from 3.68 to 2.08 Å. Of the host's atoms, these have drawn apart: S–Zr from 2.56 to 3.64 Å and S–Zr from 2.56 to 3.70 Å. The sheet bends by 0.3 Å across the cell."}]}, {"charge": 0, "method": "HSE06", "net_spin_μB": 1, "structure": "One Sc lies on a site of Zr, with 6 S at 2.58 Å and 6 Zr at 3.63 Å.", "Bader_charges_e": ["Sc +1.91"], "holes_spread_over_the_cell": 1, "one_electron_levels_in_the_gap_eV": {"HSE06": [], "r²SCAN+rVV10 with spin–orbit coupling": []}, "nearest_atoms": ["Sc 0.00 0.00 -0.01", "S 0.00 2.15 1.43", "S -1.86 -1.07 1.42", "S 1.86 -1.07 1.43", "S 0.00 -2.15 -1.44", "S 1.86 1.08 -1.44", "S -1.86 1.08 -1.44", "Zr -1.82 3.15 0.00", "Zr 1.82 -3.15 -0.01", "Zr 1.81 3.15 0.00", "Zr -1.82 -3.15 -0.01", "Zr 3.63 0.00 -0.01", "Zr -3.64 0.00 -0.01"], "next_states_found": [{"higher_by_eV": {"HSE06": 1.34}, "net_spin_μB": 1, "structure": "One Sc lies 0.30 Å along the normal from a site of Zr, with 6 S at 2.51 (×2), 2.57 (×2), 2.59 and 2.61 Å and 6 Zr at 3.65 (×2), 3.77 (×2) and 3.89 (×2) Å. Of the host's atoms, these have drawn together: S–S from 3.68 to 2.09 Å. Of the host's atoms, these have drawn apart: S–Zr from 2.56 to 3.68 Å and S–Zr from 2.56 to 3.69 Å. The sheet bends by 0.2 Å across the cell."}]}, {"charge": -1, "method": "HSE06", "net_spin_μB": 0, "structure": "One Sc lies on a site of Zr, with 6 S at 2.58 Å and 6 Zr at 3.63 Å.", "Bader_charges_e": ["Sc +1.91"], "one_electron_levels_in_the_gap_eV": {"HSE06": [], "r²SCAN+rVV10 with spin–orbit coupling": []}, "charge_correction_eV": 0.45, "nearest_atoms": ["Sc 0.00 0.00 0.00", "S 0.00 -2.15 -1.43", "S 1.86 1.08 -1.43", "S 1.86 -1.07 1.43", "S -1.86 -1.07 1.43", "S 0.00 2.15 1.43", "S -1.86 1.08 -1.44", "Zr -1.82 3.15 0.00", "Zr 1.82 -3.15 0.00", "Zr 1.81 3.15 0.00", "Zr 3.63 0.00 0.00", "Zr -1.82 -3.15 0.00", "Zr -3.64 0.00 0.00"]}], "lowest_neutral_shapes_of_the_search": [{"method": "r²SCAN+rVV10, roughly, in the small cell", "above_the_lowest_eV": 0.0, "net_spin_μB": 1, "structure": "One Sc lies on a site of Zr, with 6 S at 2.56 (×5) and 2.58 Å and 6 Zr at 3.68 Å."}, {"method": "r²SCAN+rVV10, roughly, in the small cell", "above_the_lowest_eV": 1.59, "net_spin_μB": 1, "structure": "One Sc lies 0.26 Å along the normal from a site of Zr, with 6 S at 2.50 (×2), 2.58 (×3) and 2.62 Å and 6 Zr at 3.62 (×2), 3.75 (×2) and 3.92 (×2) Å. Of the host's atoms, these have drawn together: S–S from 3.68 to 2.09 Å. Of the host's atoms, these have drawn apart: S–Zr from 2.57 to 3.73 Å and S–Zr from 2.57 to 3.75 Å."}], "run_times": ["r²SCAN+rVV10 single point in our DFT code (36 atoms): 11 s on 4 vCPUs (AMD EPYC).", "r²SCAN+rVV10 rough relaxations of the search, up to eight in turn, in our DFT code, 17 runs (36 atoms): 40 to 864 s each on 4 vCPUs (AMD EPYC 9755).", "relaxations with a learned potential, and not DFT (36 atoms): 7 s on one shared H100.", "r²SCAN+rVV10 single point in our DFT code, 6 runs (108 atoms): 29 to 184 s each on 16 vCPUs (AMD EPYC, AMD EPYC 9755).", "r²SCAN+rVV10 relaxation in our DFT code, 10 runs (108 atoms): 116 to 423 s each on 16 vCPUs (AMD EPYC 9755).", "HSE06 single point in our DFT code (108 atoms): 15 s on one H200.", "HSE06 relaxation in our DFT code, 10 runs (108 atoms): 13 to 29 s each on one H100.", "HSE06 search for a lower electronic state in our DFT code, 5 runs (108 atoms): 26 to 63 s each on one H100.", "r²SCAN+rVV10 search for a lower electronic state in our DFT code, 5 runs (108 atoms): 273 to 318 s each on 16 vCPUs (AMD EPYC 9755).", "screened hybrid single point in our DFT code (108 atoms): 24 s on one H100.", "screened hybrid single point with a search for a lower electronic state in our DFT code, 4 runs (108 atoms): 35 to 153 s each on one H100.", "rev-vdW-DF2 single point in our DFT code (108 atoms): 21 s on 16 vCPUs (AMD EPYC).", "rev-vdW-DF2 relaxation with a search for a lower electronic state in our DFT code, 4 runs (108 atoms): 69 to 407 s each on 16 vCPUs (AMD EPYC 9755).", "r²SCAN+rVV10 spin–orbit single point in our DFT code (108 atoms): 16 s on one H200.", "r²SCAN+rVV10 spin–orbit single point with a search for a lower electronic state in our DFT code, 4 runs (108 atoms): 16 to 27 s each on one H100."]}